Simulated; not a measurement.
{"formula": "HfAl2", "space_group": "P6_3/mmc", "property": "relaxed structure and ground state", "method": {"name": "r²SCAN", "program": "dft", "spin_orbit_shift_from": {"band gap": "r²SCAN+SOC", "formation energy": "r²SCAN+SOC"}, "in_general": "The crystal is relaxed with density functional theory in a plane-wave PAW code, using r²SCAN, a meta-GGA functional, with spin. DFT starts from a learned potential's guess (PET-MAD or PET-OMat) where that lies near the starting structure, and from the starting structure too where the guess goes far. A few collinear magnetic orders are tried wherever a moment survives, and the relaxation keeps the starting symmetry unless such an order lowers it. All this is at 0 K, for perfectly ordered crystals, without zero-point energy, spin–orbit coupling, a Hubbard U or long-range dispersion forces.", "caveats": ["In tests, the formation energies of hafnium's oxides and nitrides differed by up to 0.07 eV per atom between programs that used the same functional."]}, "structure": {"cell": {"a": 5.232, "c": 8.645}, "sites": [["Hf", "4f", "1/3", "2/3", 0.0643], ["Al", "2a", 0, 0, 0], ["Al", "6h", 0.8292, 0.6584, 0.25]], "relaxed_in": "r²SCAN", "starting_structure": "a calculated one from the Materials Project", "before_relaxation": {"space_group": "P6_3/mmc", "cell": {"a": 5.221, "c": 8.656}, "sites": [["Hf", "4f", "1/3", "2/3", 0.0648], ["Al", "2a", 0, 0, 0], ["Al", "6h", 0.8293, 0.6586, 0.25]]}}, "values": {"volume_Å3_per_atom": 17.08, "density_g_per_cm3": 7.53, "formation_energy_eV_per_atom": -0.512, "cohesive_energy_eV_per_atom": 5.03, "band_gap_eV": 0.0, "formation_energy_with_spin_orbit_eV_per_atom": -0.513, "band_gap_with_spin_orbit_eV": 0.0, "magnetic_order": "none"}, "notes_on_the_results": {"notes": ["Relaxed HfAl₂: space group P6_3/mmc, 12 atoms in the primitive cell, 17.08 Å³ per atom, 7.53 g/cm³", "Neighbours: Hf has 12 Al (9 at 3.07 and 3 at 3.09 Å) and 4 Hf (1 at 3.21 and 3 at 3.22 Å). Al1 has 6 Al at 2.66 Å and 6 Hf at 3.07 Å [icosahedron]. Al2 has 6 Al (2 at 2.55, 2 at 2.66 and 2 at 2.68 Å) and 6 Hf (4 at 3.07 and 2 at 3.09 Å) [icosahedron].", "Formation energy: −0.512 eV per atom, from hcp Hf (space group P6_3/mmc) and fcc Al (space group Fm-3m).", "Cohesive energy: 5.03 eV per atom, from free atoms. The elements' own are Hf 6.36, Al 3.59. The calculated values leave out spin–orbit coupling, which lowers the cohesive energy of this crystal by 0.11 eV per atom, to 4.92. That estimate combines the change in its formation energy with those in the elements' own cohesive energies.", "Magnetism: no moments. No lower state came from starting with parallel spins.", "Band gap (r²SCAN): none, as the valence and conduction bands overlap, by at least 0.47 eV. The density of states at the Fermi level, averaged over about 0.1 eV, is 0.28 per eV per atom.", "Band gap in r²SCAN, with spin–orbit coupling: none, as the valence and conduction bands overlap by at least 0.46 eV. Without it there is none, as they overlap by at least 0.47 eV. The two overlaps come from different k-points, so a change in them needn't all be the coupling's. The coupling hardly changes the density of states at the Fermi level.", "In r²SCAN the coupling lowers the formation energy by 0.001 eV per atom, to −0.513."]}, "run_times": {"this_calculation": ["r²SCAN single point, 4 runs (12 atoms): from 6 s (196 k-points, spin-polarised, light settings) to 13 s (75 k-points, spin-polarised) on 4 vCPUs, summing to 35 s.", "r²SCAN single point (12 atoms, 600 k-points): 4 s on 16 vCPUs (AMD EPYC).", "r²SCAN relaxation (12 atoms, 245 k-points, 5 steps): 3 s on one H100 GPU.", "r²SCAN single point with band energies, 2 runs (12 atoms, 320 k-points): 7 s (bands at 125 k-points) and 13 s (bands at 318 k-points) on 16 vCPUs (AMD EPYC).", "r²SCAN single point with band energies (12 atoms, 320 k-points, bands at 14 k-points): 3 s on one H100 GPU.", "r²SCAN single point with density of states (12 atoms, 144 k-points, 1,152-point k-mesh for the density of states): 15 s on 4 vCPUs (AMD EPYC).", "r²SCAN+SOC single point with density of states (12 atoms, 144 k-points, 1,152-point k-mesh for the density of states): 24 s on 16 vCPUs (Intel Xeon).", "r²SCAN+SOC single point with band energies (12 atoms, 144 k-points, bands at 11 k-points): 12 s on 16 vCPUs (AMD EPYC).", "Together these used 19 vCPU-minutes and 6 s of an H100."]}}